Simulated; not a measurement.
{"formula": "RbKTl2Te2", "space_group": "P-3m1", "property": "spin–orbit splittings at the band edges", "method": {"name": "r²SCAN with spin–orbit coupling", "program": "dft", "known_error": "In our tests on 11 semiconductors with no atom heavier than tellurium, r²SCAN's split-off energies were typically 5% under the measured ones (in Carrier and Wei, arXiv:cond-mat/0403409), while its gaps are usually too narrow, and its spin splittings have had only one test against measurement (Sakano et al., arXiv:1205.3005)."}, "notes": ["The bands, and so the gap, were made self-consistent with spin–orbit coupling, with no atom moved.", "The crystal has an inversion, which with time reversal keeps every level twofold, so no band's spins are split.", "The remaining notes are on the crystal's structure and ground state.", "The gap in r²SCAN+rVV10 is typically 20 to 30% too narrow, by our tests.", "With spin–orbit coupling a gap in r²SCAN+rVV10 is usually too narrow, so it needn't be nearer the real one than the gap without."], "values": {"r²SCAN_gap_without_the_coupling_eV": 1.52, "r²SCAN_gap_with_the_coupling_eV": 1.21, "valence_top_at": "H", "conduction_bottom_at": "A", "valence_spin_splitting_meV": 0, "valence_spin_splitting_coefficient_α_eV_Å": 0, "conduction_spin_splitting_meV": 0, "conduction_spin_splitting_coefficient_α_eV_Å": 0}, "structure": {"cell": {"a": 5.748, "c": 7.512}, "sites": [["Rb", "1a", 0, 0, 0], ["K", "1b", 0, 0, 0.5], ["Tl", "2d", "1/3", "2/3", 0.277], ["Te", "2d", "1/3", "2/3", 0.7329]], "relaxed_in": "r²SCAN+rVV10", "starting_structure": "a calculated one from the Alexandria database"}, "ground_state": {"method": "r²SCAN+rVV10", "program": "dft", "energy_above_hull_meV_per_atom": 23, "magnetic_order": "none"}, "notes_on_the_results": {"notes": ["Without the coupling, neither edge is a threefold level that lies clear of the other bands, so no split-off energy is given."]}, "run_times": {"this_property": ["r²SCAN single point, 2 runs (6 atoms): 6 s (48 k-points) and 13 s (240 k-points) on 4 vCPUs (Intel Xeon).", "r²SCAN single point with band energies, 4 runs (6 atoms, 48 k-points): from 8 s (bands at 29 k-points) to 16 s (bands at 40 k-points) on 4 vCPUs (Intel Xeon), summing to 47 s.", "r²SCAN+SOC single point with band energies (6 atoms, 48 k-points, with a search for the band edges over many further k-points): 8 s on 16 vCPUs (Intel Xeon).", "Together these used 6.5 vCPU-minutes."]}}